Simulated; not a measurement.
{"formula": "C2H6N4O4PRb", "space_group": "Fdd2", "property": "refractive index and optical absorption", "method": {"name": "r²SCAN+rVV10 by independent particles, moved to HSE06's gap, without excitons, local fields, phonons or spin–orbit coupling", "program": "dft", "known_error": "In our tests on 54 crystals with direct gaps over 1.2 eV, it missed the refractive index measured below the gap by 3% on average, while Abbe numbers were about a quarter too high, and absorption near the edge was often only half the measured."}, "notes": ["Local fields, which are strong in a molecule or a molecular ion, would lower the index most along its bonds, and can halve the birefringence, though they hardly changed a carbonate's.", "The onsets share the error of HSE06's gap. In our tests on 19 crystals other than halides to which it gave over 6 eV, HSE06 missed the measured gap, mostly an edge of absorption, by 0.65 eV on average, and was usually too narrow.", "Coordinates of k are in the reciprocal axes of the conventional cell.", "The remaining notes are on the crystal's structure and ground state.", "The gap in r²SCAN+rVV10 is typically 20 to 30% too narrow, by our tests."], "values": {"refractive_index_at_long_wavelengths": 1.62, "electronic_permittivity": 2.63, "refractive_index_at_589_nm": 1.64, "refractive_index_at_589_nm_by_polarisation": {"along a": 1.65, "along b": 1.69, "along c": 1.58}, "birefringence_at_long_wavelengths": 0.102, "birefringence_at_589_nm": 0.109, "abbe_number": 56, "onset_of_direct_absorption_at_1_per_μm_eV": 7.03, "onset_above_band_gap_eV": 0.0, "onset_of_direct_absorption_at_10_per_μm_eV": 7.04, "direct_absorption_at_589_nm_per_μm": 0, "efficiency_of_an_ideal_solar_cell_0.5_μm_thick_by_direct_absorption_percent": 0.0}, "structure": {"cell": {"a": 10.609, "b": 12.538, "c": 11.061}, "sites": [["Rb", "8a", 0, 0, -0.0008], ["C", "16b", 0.0845, 0.1375, 0.7157], ["P", "8a", 0, 0, 0.3196], ["O", "16b", 0.0129, 0.3608, 0.2801], ["O", "16b", 0.0295, 0.1008, 0.253], ["N", "16b", 0.0984, 0.2978, 0.9512], ["N", "16b", 0.1247, 0.229, 0.6607], ["H", "16b", 0.0312, 0.2929, 0.8866], ["H", "16b", 0.0715, 0.2941, 0.6839], ["H", "16b", 0.1113, 0.4792, 0.2317]], "relaxed_in": "r²SCAN+rVV10", "starting_structure": "a calculated one from the Materials Project"}, "ground_state": {"method": "r²SCAN+rVV10", "program": "dft", "energy_above_hull_meV_per_atom": 21, "magnetic_order": "none"}, "notes_on_the_results": {"notes": ["Every transition is moved up by 1.09 eV, which makes the least direct gap 7.03 eV, as in HSE06. That is also its band gap.", "The transition across r²SCAN+rVV10's least direct gap, at a point near k = (0, 0, 0.81), is allowed: its Kane energy 2|p|²/m is 1.15 eV, as a mean over polarisations (1.6 along a, 1.8 along b and 0.00 along c). Several states lie at each end, and the Kane energy is summed over those at one end. Another strong transition lies only 0.05 eV higher, and isn't counted.", "The polarisations' onsets lie close together: their spread, from where one reaches 1 per μm to where all do, is 0.01 eV.", "Up to 14 eV, the mean ε₂, smoothed, has peaks of 2.4 at 7.2 eV, 3.1 at 7.8 eV, 2.2 at 8.3 eV and 2.4 at 12.7 eV."]}, "run_times": {"this_property": ["HSE06 single point with band energies (36 atoms, 16 k-points, bands at 5 k-points): 37 s on 16 vCPUs (AMD EPYC).", "r²SCAN+rVV10 single point with independent-particle optics, 2 runs (36 atoms, 4×4×4 k-mesh): 28 s (1 k-point for the optics, 64 empty bands) and 2.5 min (94 empty bands) on 16 vCPUs (AMD EPYC).", "Together these used 57 vCPU-minutes."]}}